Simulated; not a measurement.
{"formula": "Sr2Rh3PdSb4", "space_group": "P-4m2", "property": "optical response and colour of a metal", "method": {"name": "r²SCAN", "program": "dft", "known_error": "In our tests on 21 metals, its reflectance near 633 nm missed the measured one by 4 percentage points in the median, but by 19 to 28 in copper, TiN and AuAl₂, and in an earlier test by 38 in VN."}, "notes": ["The spectrum is that of independent particles, without local fields or spin–orbit coupling. The free electrons' damping isn't calculated, but taken as 0.1 eV. The transitions between bands are smeared by 0.1 eV, and their lifetimes, which would smooth peaks and dips, are left out.", "A reflectance is a flat surface's at normal incidence, and the colour is that of its mirror reflection in daylight. They and ε are means over polarisations. The film is free-standing and has that mean ε, and the sunlight is AM1.5G. The sphere is far smaller than the wavelength, and a value for a range is a mean over photon energy.", "The lowest plasmon is taken as the first energy at which ε₁ rises through zero with an ε₂ under 2, or under 5 if that zero is sharp. The strongest peak of energy loss can lie far higher. Over 8 eV ε₁ often grazes zero, so the plasmon can be many eV wide, and another zero could have counted. Its energy hasn't been tested against measurement."], "structure": {"cell": {"a": 4.644, "c": 10.397}, "sites": [["Sr", "2g", 0, 0.5, 0.248], ["Rh", "1a", 0, 0, 0], ["Rh", "2g", 0, 0.5, 0.6195], ["Pd", "1b", 0.5, 0.5, 0], ["Sb", "1c", 0.5, 0.5, 0.5], ["Sb", "1d", 0, 0, 0.5], ["Sb", "2g", 0, 0.5, 0.8721]], "relaxed_in": "r²SCAN", "starting_structure": "a calculated one from the Alexandria database"}, "values": {"unscreened_plasma_energy_of_free_electrons_eV": 4.21, "least_unscreened_plasma_energy_over_polarisations_eV": 2.85, "polarisation_of_plasmon_and_onset": "across c", "lowest_plasmon_eV": 14.27, "interband_onset_eV": null, "reflectance_percent": {"450 nm": 33, "550 nm": 46, "633 nm": 51, "650 nm": 53}, "permittivity_at_633_nm": {"ε1": -3.9, "ε2": 8.3}, "interband_ε2": {"0.5 eV": 58, "0.75 eV": 43, "1 eV": 31, "1.25 eV": 23, "1.5 eV": 13, "2 eV": 8.0, "3 eV": 6.3, "5 eV": 7.1}, "plasmonic_quality_−ε1/ε2_at_633_nm": 0.48, "colour_CIELAB": {"L*": 73, "a*": 0, "b*": 14, "C*": 15}, "sunlight_absorbed_by_an_opaque_piece_percent": 41, "daylight_through_a_10_nm_film_percent": 48, "width_of_hyperbolic_range_eV": 0.0, "absorption_of_a_small_sphere_in_water_um2_per_um3": {"400 to 700 nm": 31, "700 to 1350 nm": 7.1}, "mean_interband_ε2_from_800_to_2500_nm": 33}, "ground_state": {"method": "r²SCAN", "program": "dft", "energy_above_hull_meV_per_atom": 10, "magnetic_order": "none"}, "notes_on_the_results": {"notes": ["The free electrons' plasma energy is 4.21 eV (4.7 across c and 2.9 along c). The plasmon is given for light polarised across c, where the crystal conducts best. That polarisation's ε₁ first rises through zero at 2.47 eV, but with an ε₂ of 6.3 that is too damped to count as a plasmon. The lowest zero that is sharp, or has little loss, is the plasmon at 14.27 eV.", "Up to 8 eV, the mean ε₂ of the transitions between bands has a local peak of 8.5 at 5.4 eV. For light polarised across c, the ε₂ of the transitions between bands is already over 1 at 0.3 eV, the lowest energy that is looked at, so no onset is given. A clear window, in which it stays under 1 just above the plasmon, is looked for only where the plasmon lies under 5 eV.", "At 633 nm, by axis, ε is −2.0 + 7.8i across c and −7.8 + 9.2i along c. Depending on the polarisation, it reflects 45% across c and 63% along c, a contrast of 19 points by the unrounded values.", "Between 0.5 and 5 eV, a small sphere of it in water absorbs with its most prominent peak at 2.52 eV, where its cross-section for each volume is 37 μm² per μm³ and ε is −3.2 + 5.6i for the polarisation that absorbs most. The sphere's plasmon needs ε₁ near −3.5 and a small ε₂.", "From 5.84 eV to 7.53 eV, ε₁ is negative for one polarisation and positive for another, and that is the widest of several such stretches. But to count as hyperbolic it has to be larger in size than ε₂ in both, and no such range is 0.05 eV wide. Within that stretch it comes nearest at 6.32 eV, where ε is −1.2 + 6.2i across c and 1.5 + 4.4i along c."]}, "run_times": {"this_property": ["r²SCAN single point with independent-particle optics (10 atoms, 294 k-points, 147-point k-mesh for the optics, 172 bands, k·p interpolation between the k-points): 2.1 min on 4 vCPUs (AMD EPYC)."]}}